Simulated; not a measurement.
{"formula": "Sb2S3", "space_group": "Pnma", "property": "a dopant's or impurity's charge states, levels and formation energy", "of": {"defect": "interstitial Ta"}, "series": ["Guests between the atoms in Sb2S3 (Pnma)", "Ta between the atoms in different crystals"], "results": {"r²SCAN+rVV10": {"method": {"name": "r²SCAN+rVV10 supercell at one k-point, searched from several starting structures in PBEsol, with more supplied afterwards, corrected for its size, and set against HSE06's band edges, with the energies of the states that are stable or nearly so from a larger supercell of 120 atoms at four k-points", "program": "VASP 6.6.1 for the supercells and the alignment of the band edges, and our DFT code for the host's permittivities, gap in HSE06 and competing phases, with our own scripts for the search, the relaxations and the size correction", "known_error": "As it's run here, against 10 measured levels of interstitials (all in Si or Ge), this method was 0.08 eV off on average, or 7% of the gap (18% at worst), where guessing mid-gap is 27% off. Any that it didn't find in the gap (2) count as at its edge. That passed our mark. As it's run here, against 33 measured levels of 4d and 5d metals on a site (21 in Si or Ge), this method was 0.18 eV off on average, or 14% of the gap (35% at worst), and mostly too high, where guessing mid-gap is 26% off. Any that it didn't find in the gap (5) count as at its edge. That passed our mark. The tests of the method as it's run here weren't blind: the calculation, and our rules for which values count, were refined after results on those cases had been seen, though nothing was fitted to them. Formation energies were checked only for 8 interstitial 3d metals in Si, and were 0.43 eV (16%) from measured ones on average, and mostly too low.", "formation_energies": "They are VASP's, all lowered by 0.01 eV, which is our DFT code's difference from it on single points at a charge of +3, each with its own elements. That is because VASP's PAW files here are lighter."}, "values": {"host_band_gap_in_HSE06_eV": 1.83, "stable_charges": [5, 3, 1, -1, -3], "further_charges_may_be_stable": true, "transition_levels": [{"charges": "+5/+3", "above_valence_band_eV": 0.84, "below_conduction_band_eV": 0.98}, {"charges": "+3/+1", "above_valence_band_eV": 1.27, "below_conduction_band_eV": 0.55}, {"charges": "+1/-1", "above_valence_band_eV": 1.31, "below_conduction_band_eV": 0.52}, {"charges": "-1/-3", "above_valence_band_eV": 1.47, "below_conduction_band_eV": 0.35}], "formation_energy_with_fermi_level_at_valence_band_top_eV": {"+5": -2.49, "+4": -1.41, "+3": -0.81, "+2": 0.74, "+1": 1.73, "0": 3.1, "-1": 4.35, "-2": 6.17, "-3": 7.3}, "formation_energy_with_fermi_level_in_mid_gap_eV": 1.93, "growth_for_these_energies": {"favours_the_defect": "most", "chemical_potentials_from_elements_at_0_K_eV": {"Ta": -2.56}, "in_equilibrium_with": ["elemental Sb", "solid Ta₂₇S₅₀ from the Materials Project"]}, "capture_of_a_carrier": {"check_of_the_relaxation_energy": {"method": "r²SCAN+rVV10 in VASP, on its own structures, corrected for each cell's size", "in_the_first_supercell_at_one_k_point_eV": 0.29, "in_120_atoms_with_four_k_points_eV": 0.24}, "charge_before": 1, "captures": "hole", "zero_phonon_line_eV": 0.99, "relaxation_energy_eV": 0.29, "mean_phonon_energy_meV": 20, "huang_rhys_factor": 14.6, "classical_barrier_to_nonradiative_capture_eV": 0.42, "emission_peak_if_radiative_eV": 0.7, "emission_width_at_300_K_eV": 0.3}}, "bader_charges": {"method": "Bader's partition of r²SCAN+rVV10's density in our DFT code, on VASP's structures and spins, in units of e. They are usually much smaller than formal charges.", "by_the_cell's_charge": {"+5": {"guest": 2.09, "nearest_neighbours": [{"element": "S", "count": 5, "mean_charge": -0.87, "in_the_perfect_crystal": -0.86}]}, "+3": {"guest": 1.97, "nearest_neighbours": [{"element": "S", "count": 4, "mean_charge": -0.88, "in_the_perfect_crystal": -0.86}]}, "+1": {"guest": 1.85, "nearest_neighbours": [{"element": "S", "count": 4, "mean_charge": -0.89, "in_the_perfect_crystal": -0.85}]}, "−1": {"guest": 1.68, "nearest_neighbours": [{"element": "S", "count": 4, "mean_charge": -0.9, "in_the_perfect_crystal": -0.85}]}, "−3": {"guest": 1.71, "nearest_neighbours": [{"element": "S", "count": 4, "mean_charge": -0.94, "in_the_perfect_crystal": -0.85}]}}}, "second_code": {"method": "Our DFT code repeated the stable states in r²SCAN+rVV10 as single points on VASP's structures and spins, with its own PAW files and its own energies of the elements. It then searched each for a lower electronic state, with the spin free and the atoms held. The structures, the band edges, any change in a larger supercell and any hydrogen-like estimate are taken from the first calculation, so those aren't checked.", "levels_above_valence_band": {"(+5/+3)": {"VASP_eV": 0.84, "dft_eV": 0.87, "difference_as_percent_of_the_gap": 1.4}, "(+3/+1)": {"VASP_eV": 1.27, "dft_eV": 1.28, "difference_as_percent_of_the_gap": 0.3}, "(+1/−1)": {"VASP_eV": 1.31, "dft_eV": 1.31, "difference_as_percent_of_the_gap": 0.4}, "(−1/−3)": {"VASP_eV": 1.47, "dft_eV": 1.48, "difference_as_percent_of_the_gap": 0.5}}, "formation_energy_from_the_elements_in_mid_gap": {"VASP_eV": -0.62, "dft_eV": -0.63, "difference_as_percent": -1.6}, "search_by_charge": {"+5": "It found no state more than 0.05 eV lower.", "+3": "It found no state more than 0.05 eV lower.", "+1": "It found no state more than 0.05 eV lower.", "−1": "It found no state more than 0.05 eV lower.", "−3": "It found no state more than 0.05 eV lower."}}, "g0w0": {"method": "Our DFT code ran G₀W₀ from r²SCAN, without spin–orbit coupling, on the host's own cell, with a k-mesh of 4×2×2, and on the defect's closed shells, with the supercell's 60 sites and one k-point. A closed shell's quasiparticle gives the level with the atoms held, and our own code corrects that for the cell's size, taking its charge as a point. VASP's energy of the relaxation that follows is added where an electron leaves, and subtracted where one arrives. A level that takes several electrons at once is the mean of its steps. These levels weren't converged in the cell's size or checked against measurements, and a d or f level can depend strongly on the functional from which G₀W₀ starts.", "host's_gap_eV": 1.91, "levels": {"(+3/+1)": {"r²SCAN+rVV10's_level_as_percent_of_HSE06's_gap": 70, "G₀W₀'s_level_above_its_valence_band_eV": 1.29, "as_percent_of_its_gap": 68, "steps": [{"from_charge": 3, "to_charge": 2, "G₀W₀'s_level_with_the_atoms_held_eV": 1.89, "r²SCAN+rVV10's_relaxation_energy_eV": 0.14, "change_in_a_larger_supercell_eV": -0.13}, {"from_charge": 1, "to_charge": 2, "G₀W₀'s_level_with_the_atoms_held_eV": 0.7, "r²SCAN+rVV10's_relaxation_energy_eV": 0.29, "change_in_a_larger_supercell_eV": -0.03}]}, "(+1/−1)": {"r²SCAN+rVV10's_level_as_percent_of_HSE06's_gap": 72, "G₀W₀'s_level_above_its_valence_band_eV": 1.35, "as_percent_of_its_gap": 71, "steps": [{"from_charge": 1, "to_charge": 0, "G₀W₀'s_level_with_the_atoms_held_eV": 1.94, "r²SCAN+rVV10's_relaxation_energy_eV": 0.56, "doubt": "Relaxed from its copy nearest the initial structure, the final state lies 0.11 eV lower in this supercell, so the relaxation energy is unsure by at least that difference.", "change_in_a_larger_supercell_eV": 0.07}, {"from_charge": -1, "to_charge": 0, "G₀W₀'s_level_with_the_atoms_held_eV": 0.5, "r²SCAN+rVV10's_relaxation_energy_eV": 0.68, "change_in_a_larger_supercell_eV": 0.07}]}}}}, "HSE06": {"method": {"name": "HSE06 supercell at one k-point, with the atoms relaxed from where r²SCAN+rVV10 left them after a search in PBEsol, and corrected for its size, with r²SCAN+rVV10's changes of energy in a larger supercell of 120 atoms at four k-points", "program": "Our DFT code, after the semilocal runs in VASP 6.6.1, with our own scripts for the search, the relaxations and the size correction", "known_error": "As it's run here, against 9 measured levels of interstitials (all in Si or Ge), this method was 0.13 eV off on average, or 12% of the gap (28% at worst), where guessing mid-gap is 26% off. Any that it didn't find in the gap (2) count as at its edge. That missed our pass mark, since it lacked over a fifth of the levels. It gave no value for 1 more. As it's run here, against 33 measured levels of 4d and 5d metals on a site (21 in Si or Ge), this method was 0.12 eV off on average, or 10% of the gap (32% at worst), and mostly too high, where guessing mid-gap is 26% off. Any that it didn't find in the gap (6) count as at its edge. That passed our mark. The tests of the method as it's run here weren't blind: the calculation, and our rules for which values count, were refined after results on those cases had been seen, though nothing was fitted to them."}, "values": {"stable_charges": null, "transition_levels": null}}, "DD-RSH-CAM": {"method": {"name": "DD-RSH-CAM supercell at one k-point, with the atoms relaxed from where r²SCAN+rVV10 left them after a search in PBEsol, and corrected for its size, with r²SCAN+rVV10's changes of energy in a larger supercell of 120 atoms at four k-points", "program": "Our DFT code, after the semilocal runs in VASP 6.6.1, with our own scripts for the search, the relaxations and the size correction", "known_error": "As it's run here, against 9 measured levels of interstitials (all in Si or Ge), this method was 0.23 eV off on average, or 20% of the gap (54% at worst), and mostly too high, where guessing mid-gap is 26% off. Any that it didn't find in the gap (2) count as at its edge. That missed our pass mark, since it lacked over a fifth of the levels. It gave no value for 1 more. As it's run here, against 31 measured levels of 4d and 5d metals on a site (21 in Si or Ge), this method was 0.17 eV off on average, or 13% of the gap (32% at worst), and mostly too high, where guessing mid-gap is 25% off. Any that it didn't find in the gap (6) count as at its edge. That passed our mark. It gave no value for 2 more. The tests of the method as it's run here weren't blind: the calculation, and our rules for which values count, were refined after results on those cases had been seen, though nothing was fitted to them."}, "values": {"stable_charges": null, "transition_levels": null}}}, "agreement": "This defect has settled charges or levels only in r²SCAN+rVV10, so no other functional confirms them.", "formation_energy_from_the_elements_in_mid_gap": {"about": "The guest comes from its element at 0 K, and any atom that it replaces returns to its own, so no compound limits their chemical potentials. The Fermi level is in the middle of HSE06's gap, and each method has its own lowest charge there. The elements have r²SCAN's structures and magnetic orders in each method, but for weak moments and moves worth under 0.05 eV, and any change that r²SCAN found in a larger supercell is added in each, unless the notes on HSE06 say otherwise. Unless it's noted otherwise, the r²SCAN and rev-vdW-DF2 values are VASP's, shifted by our DFT code's difference from it on single points in r²SCAN. The HSE06 value comes from the same code and supercells as its levels, with no dispersion forces. The rev-vdW-DF2 value comes from single points in VASP on r²SCAN's structures and spins, at each charge within 0.5 eV of the lowest in r²SCAN. HSE06's and rev-vdW-DF2's formation energies haven't been checked against measurements.", "r²SCAN+rVV10": {"program": "VASP, shifted towards our DFT code", "charge": 3, "energy_eV": -0.63}, "HSE06": {"no_value": "It isn't settled in this method."}, "rev-vdW-DF2": {"program": "VASP, shifted towards our DFT code", "charge": 3, "energy_eV": -0.44}, "agreement": {"on_the_sign": "they agree", "spread_eV": 0.19, "spread_as_percent_of_the_mean_size": 36}}, "explaining_quantities": {"about": "These are for the first supercell, and the charges that came out stable, except those whose energy is only an estimate. Each functional relaxes from the last one's structure, and stops once it's predicted to gain under 8 meV more (16 in r²SCAN, after its first step), so distances may be a few hundredths of an Å off its own minimum, or still the last one's. One k-point can split bonds that should be equal, by as much as 6% for a soft centre in a narrow gap, and so a splitting of that size doesn't show a real distortion. A guest's move off its site may be false too. Orbitals are Kohn–Sham ones at the supercell's one k-point, which misses the band edges, and count from that functional's own valence-band top with no correction for the cell's charge, so they aren't transition levels. The nearest atoms needn't all be bonded.", "host_band_edges_on_r²SCAN+rVV10's_structure_with_the_mean_potentials_aligned": {"r²SCAN+rVV10": {"valence_band_top_eV": 0.0, "conduction_band_bottom_eV": 1.45}, "HSE06": {"valence_band_top_eV": -0.23, "conduction_band_bottom_eV": 1.6}}, "host_static_permittivity_in_r²SCAN_principal_values": [11.1, 76.5, 126.2], "r²SCAN+rVV10": {"moments_and_shares": "within VASP's atomic spheres", "by_charge": {"+5": {"nearest_atoms_Å": {"S": [2.25, 2.44, 2.44, 2.54, 2.57]}, "largest_move_of_a_host_atom_Å": 0.82, "the_cell's_moment_μB": 0, "highest_filled_orbital": {"eV": -0.18, "percent_on_the_guest": 1}, "lowest_empty_orbital": {"eV": 1.13, "percent_on_the_guest": 56}}, "+3": {"nearest_atoms_Å": {"S": [2.29, 2.3, 2.41, 2.43], "Sb": [2.81]}, "largest_move_of_a_host_atom_Å": 1.98, "the_cell's_moment_μB": 0, "highest_filled_orbital": {"eV": -0.02, "percent_on_the_guest": 7}, "lowest_empty_orbital": {"eV": 1.46, "percent_on_the_guest": 40}}, "+1": {"nearest_atoms_Å": {"S": [2.27, 2.32, 2.47, 2.52]}, "largest_move_of_a_host_atom_Å": 1.15, "the_cell's_moment_μB": 0, "highest_filled_orbital": {"eV": 0.61, "percent_on_the_guest": 15}, "lowest_empty_orbital": {"eV": 1.49, "percent_on_the_guest": 32}}, "-1": {"nearest_atoms_Å": {"S": [2.24, 2.49, 2.57, 2.57]}, "largest_move_of_a_host_atom_Å": 1.17, "the_cell's_moment_μB": 0, "highest_filled_orbital": {"eV": 0.41, "percent_on_the_guest": 12}, "lowest_empty_orbital": {"eV": 1.62, "percent_on_the_guest": 28}}, "-3": {"nearest_atoms_Å": {"S": [2.27, 2.48, 2.5, 2.5], "Sb": [2.77]}, "largest_move_of_a_host_atom_Å": 1.28, "the_cell's_moment_μB": 0, "highest_filled_orbital": {"eV": 0.65, "percent_on_the_guest": 4}, "lowest_empty_orbital": {"eV": 1.69, "percent_on_the_guest": 17}}}}}, "structure": {"host": {"relaxed_in": "r²SCAN+rVV10", "relaxed_by": "our DFT code", "cell": {"a": 11.467, "b": 3.841, "c": 11.223}, "sites": [["Sb", "4c", 0.029, 0.25, 0.1735], ["Sb", "4c", 0.3524, 0.25, 0.9652], ["S", "4c", 0.0497, 0.25, 0.6223], ["S", "4c", 0.2047, 0.25, 0.3092], ["S", "4c", 0.3759, 0.25, 0.561]], "starting_structure": "a calculated one from the Materials Project"}, "defect_in_r²SCAN+rVV10": {"supercell_vectors_Å": [[0.0, 0.0, -11.223], [0.0, -11.467, 0.0], [-11.522, 0.0, 0.0]], "the_16_nearest_atoms_from_the_guest_by_charge_Å": {"+5": [["S", 0.01, -0.9, 2.07], ["S", -1.85, 1.57, -0.18], ["S", 1.84, 1.58, -0.23], ["S", 1.67, -1.72, -0.86], ["S", -1.67, -1.75, -0.87], ["Sb", -0.03, 0.6, -2.82], ["Sb", 0.02, -3.42, -0.11], ["Sb", 0.02, 2.72, 2.28], ["S", -3.77, -0.91, 1.93], ["S", 3.83, -0.91, 1.93], ["S", -0.03, 2.95, -3.29], ["Sb", 3.89, 0.59, -2.09], ["Sb", -3.95, 0.58, -2.09], ["S", 1.95, -0.05, -4.1], ["Sb", -1.92, 3.97, -1.19], ["Sb", 1.88, 4.0, -1.17]], "+3": [["S", -0.39, -1.73, -1.45], ["S", 1.7, -0.37, 1.5], ["S", -2.0, -0.29, 1.31], ["S", 1.26, 1.3, -1.63], ["Sb", -1.31, 2.38, 0.71], ["S", -2.24, 1.48, -2.14], ["Sb", 1.68, -0.76, -3.06], ["Sb", 3.59, 0.79, 0.15], ["Sb", -0.32, -2.95, 2.55], ["S", 3.56, -1.34, -1.26], ["S", -0.4, 2.63, 3.07], ["Sb", -2.37, -0.75, -3.3], ["Sb", -4.18, 0.77, 0.01], ["S", 1.61, -4.07, 0.83], ["S", -4.13, -1.34, -1.34], ["S", -2.27, -3.95, 0.79]], "+1": [["S", -1.73, 1.46, 0.21], ["S", 0.37, -2.13, 0.86], ["S", 0.67, 0.19, -2.37], ["S", 2.3, 1.02, 0.14], ["Sb", 0.37, 0.85, 2.75], ["Sb", -2.14, -1.65, -1.44], ["Sb", 2.67, -0.99, -1.61], ["S", -3.41, -1.66, 1.16], ["S", -1.43, -0.54, 3.87], ["Sb", -3.64, 0.65, 2.02], ["S", -3.43, 0.3, -2.51], ["Sb", -1.53, -2.85, 2.85], ["S", 2.23, -0.59, 3.7], ["S", 0.51, 4.03, -1.72], ["Sb", 2.31, -2.91, 2.69], ["Sb", 4.11, 0.55, 1.98]], "-1": [["S", -0.02, -1.91, -1.17], ["S", 0.02, 0.92, 2.32], ["S", 1.78, 1.76, -0.58], ["S", -1.83, 1.71, -0.6], ["Sb", 0.01, 1.43, -2.41], ["Sb", -2.46, -1.22, 1.17], ["Sb", 2.49, -1.25, 1.11], ["S", 3.91, -1.19, -1.5], ["S", -3.87, -1.2, -1.59], ["S", -3.75, 0.76, 2.09], ["S", 3.81, 0.73, 2.02], ["S", 1.84, -2.0, 3.45], ["S", -1.86, -1.98, 3.5], ["Sb", 0.0, -0.49, 4.45], ["Sb", -1.89, -2.3, -3.4], ["S", 1.91, 0.03, -4.1]], "-3": [["S", -0.01, -1.89, -1.26], ["S", 0.0, 0.83, 2.34], ["S", 1.77, 1.7, -0.47], ["S", -1.79, 1.68, -0.49], ["Sb", 0.03, 1.42, -2.38], ["Sb", -2.38, -1.4, 1.2], ["Sb", 2.39, -1.41, 1.15], ["S", -3.76, -1.17, -1.46], ["S", 3.85, -1.15, -1.36], ["S", -3.79, 0.59, 2.07], ["S", 3.88, 0.54, 2.02], ["S", 1.77, -2.19, 3.42], ["Sb", 0.01, -0.73, 4.4], ["S", -1.78, -2.2, 3.47], ["Sb", -1.95, -2.24, -3.38], ["S", 1.95, 0.09, -4.06]]}}}, "notes": {"on all the methods": ["Charges from +5 to −4 were calculated, in a supercell of 60 atoms whose images lie 11.2 Å apart. There, at one mean-value k-point, away from Γ, VASP relaxed 362 defect structures with PBEsol, and then, with r²SCAN+rVV10, the best at each charge that the defect held. A relaxation stops, often at its first step in the second functional, once it is predicted to gain under 4 meV more in the first or 8 meV in the second (16 after its first step), and that gain is counted. One that runs out of steps may have up to 50 meV left. The size correction (after Kumagai and Oba) uses a static permittivity of 11 to 126 by axis. Of the structures in PBEsol, 240 began from random places, at charges of +5, +4, +3, +2, +1, 0, −1, −2, −3 and −4, and 32 of these came to no usable end. An earlier best structure at each such charge was also relaxed further in PBEsol, towards a tolerance of 0.2 meV. Where PBEsol left other forms near the best there, the lowest few were relaxed in r²SCAN+rVV10 too. Last, 13 in PBEsol began from the best structure of a nearby charge. That stage, with its finds carried to nearby charges, lowered the first supercell's own state by 0.06 eV at +2, 0.08 eV at +1 and 0.18 eV at −4. Since the first supercell's size can decide between close structures, five more of them, at charges of +5, +4 and +3, were relaxed in r²SCAN+rVV10 in a larger one too. So was one that came of relaxing a winner's structure at a nearby charge in the first supercell, at a charge of +5. For the charge +3 such a structure lies 0.37 eV (20% of HSE06's gap) below the earlier choice there, and 0.10 eV above it in the first supercell. It takes that one's place in both cells. Unless it was supplied later, a structure that was replaced didn't go on to the hybrids, in which it could be the lower. After all that, one more structure was supplied, since other runs of ours suggested a lower state or a further stable charge. At +3 there was one that we had reached by relaxations, at this charge or others, from a starting structure with the guest in a host atom's place and that atom beside it. That one was relaxed in r²SCAN+rVV10 in the first supercell and, if it was sound there, in the larger one, which decides. That lowered r²SCAN+rVV10's own state by 0.35 eV at +3. Each form that we had reached so was also tried in PBEsol at any nearby charge where it seemed promising, and only the best were supplied.", "But for what was supplied, only its likeliest places and some random ones were calculated, so a lower one may have been missed.", "A guest that takes a host atom's site, and leaves that atom between the others, can count as this defect too, but the search often misses such forms. The values aren't compared with those of the two as separate defects, which may cost less.", "Every value leaves out spin–orbit coupling, which in r²SCAN+rVV10 narrows the host's gap by 0.06 eV (4%). It is strong in the 5d shell of Ta, so any level or spin that involves that shell is less sure.", "The host was relaxed with its symmetry kept. On a coarser k-mesh that both codes took, VASP's gap with the supercell's PAW files differs from our DFT code's in HSE06 by −0.042 eV (−2.3%), and in DD-RSH-CAM by −0.082 eV (−4.5%). The conduction-band bottom is set by our DFT code's gap, so depths below it from VASP's cells would change by as much against VASP's own.", "DD-RSH-CAM's share of exact exchange comes from the electronic permittivity in r²SCAN, and wasn't made self-consistent. Fitted to the screening in the random-phase approximation on r²SCAN's bands, its inverse range is 1.24 Å⁻¹.", "The search can still miss a lower structure. In 91 settled defects of a random sample, twelve further random starting structures at each charge that they held lowered the least energy at some Fermi level by over 0.1 eV in 11, in r²SCAN's first supercell. The median of those falls was 0.4 eV (17% of the gap), and the largest 1.9 eV. Counting unstable charges too, 27 of 424 states fell by over 0.1 eV. This record's search had one more round than was tested there, and how often that still misses a structure wasn't measured.", "At a charge of +2, +1 and −4, the search's last stage replaced its earlier state, for a gain of under 0.5 eV. That earlier state could still be the lower in a larger supercell or a hybrid.", "To scale any error here, 0.1 eV is 5.5% of this crystal's gap in HSE06. The tests and other runs of ours that the methods' notes cite mostly used earlier builds of the programs."], "on r²SCAN+rVV10": ["Aligned by the mean electrostatic potential, HSE06's valence-band top lies 0.23 eV below r²SCAN+rVV10's, and its conduction-band bottom 0.15 eV above r²SCAN+rVV10's, whose gap is 1.45 eV with the supercell's settings. Unless it is said below, a deep level stays put while those edges move, so its depth changes by that edge's shift.", "With r²SCAN+rVV10, VASP also relaxed the states that are stable or nearly so in a larger supercell, of 120 atoms whose images lie 16.0 Å apart, and corrected them likewise. That changed their energies by +0.59 eV at +5, +0.37 eV at +4, +0.39 eV at +4 with the electron trapped, +0.02 eV at +3, −0.10 eV at +2, −0.13 eV at +1, −0.06 eV at 0, +0.01 eV at −1, +0.14 eV at −2, +0.21 eV at −3 and +0.26 eV at −4. In that cell they and the perfect crystal were last relaxed with four k-points in place of one, which by itself changed their energies by up to 0.03 eV, except that a state with a trapped or a widely spread carrier kept one, and takes that change from a state without it. The results include those changes, while the structures and the relaxation that follows a capture are the first cell's. Any other charge takes the change of the nearest one that was repeated without a trapped carrier, or of that one's earlier structure where the larger cell chose another. Counting from the valence-band top, and with the structures that the larger cell chose, the first cell alone gave (+5/+3) at 1.12 eV; (+3/−1) at 1.29 eV; (−1/−3) at 1.37 eV. A still larger cell might move (+5/+3) and the formation energy by up to as much again, either way.", "The level (+5/+3) takes more than one electron at once (negative U), and there the charge +4 lies 0.24 eV higher. The level (+3/+1) takes more than one electron at once (negative U), and there the charge +2 lies 0.28 eV higher. The level (+1/−1) takes more than one electron at once, but there the charge 0 lies 0.05 eV higher, so near that a negative U isn't shown. The level (−1/−3) takes more than one electron at once (negative U), and there the charge −2 lies 0.34 eV higher.", "At a charge of +3, it has 4 S at 2.29 to 2.43 Å, and one Sb atom has moved 2.0 Å away from it. At a charge of +1, it has 4 S at 2.27 to 2.52 Å, and one Sb atom has moved 1.1 Å away from it. At a charge of +5, it has 5 S at 2.25 to 2.57 Å, and one Sb atom has moved 0.8 Å away from it. At a charge of −1, it has 4 S at 2.24 to 2.57 Å, and 2 Sb atoms have moved 1.2 Å away from it. At a charge of −3, it has 4 S at 2.27 to 2.50 Å, and 2 Sb atoms have moved 1.3 Å away from it.", "From its element at 0 K, whatever else that would form, it costs 2.56 eV less.", "At a charge of +1 the defect can capture a hole from the valence-band top, which frees 0.99 eV. The atoms then move, by 3.5 amu^½ Å in mass-weighted distance, and give 0.29 eV to phonons, so the emission peaks at 0.70 eV. Of that relaxation, 0.15 eV is the correction for the cell's size, mostly for the ions' polarisation beyond it. The motion and its forces are only those within the cell. By the forces that set off that motion, the phonons' mean energy is 20 meV, and so the Huang–Rhys factor is 15. That makes the band 0.18 eV wide at half its height in the cold, and 0.30 eV at 300 K. The two states' parabolas cross 0.42 eV up, which is the classical barrier to capture without light. Any error in HSE06's gap passes into these energies. This capture is at the level (+2/+1), 0.99 eV above the valence-band top and 0.83 eV below the conduction-band bottom. That isn't among the levels above, since the state at a charge of +2 misses being stable by 0.28 eV where it comes nearest. In that state, with one unpaired electron, it has 4 S at 2.25 to 2.48 Å, and 2 Sb atoms have moved 0.8 to 1.1 Å away from it. Stiff modes rule the phonons' mean energy, so the Huang–Rhys factor is a lower bound. This isn't the light of a transition within Ta's own d or f shells, which wasn't calculated. In our tests of an earlier version of this method in GaN, emission peaks were 0.15 to 0.9 eV too low, or 4 to 26% of its gap.", "At a charge of −1, −3 and −4 at least one starting structure didn't settle, or moved atoms too far out for this cell, and is left out. Where Ta has a partly filled d or f shell, its levels are less sure, since r²SCAN misplaces such a shell. At a charge of −4 the search's last stage found a form 0.6 eV lower in PBEsol. It isn't counted, since it moved atoms too far out for this cell, may have distorted the crystal as a whole, or didn't settle in r²SCAN+rVV10, so such a state isn't ruled out, and the energy and levels at that charge may be off by as much. At a charge of +5 the correction for the cell's size is 0.4 eV. It takes the charge as a point, and hasn't been tested here at so high a charge, so what rests on that state is less sure than usual. The study stops at a charge of −4, though the defect may have room for more electrons. So a level may be missing, and the formation energy too high where the Fermi level is high. Runs beyond it were made, but some didn't settle or moved atoms too far out for this cell.", "At a charge of −4 a lower form was found that couldn't be counted, and it may be stable.", "These numbers aren't settled, and are only for information. With the Fermi level at the valence-band top, the formation energy came out at 9.32 eV at a charge of −4.", "With the Fermi level less than 0.50 eV above the valence-band top its energy is below zero, so it would form until it had pushed the Fermi level back.", "The chemical potentials rest on energies at 0 K in r²SCAN+rVV10, by our DFT code, of the elements, the host and any competing phases, each relaxed within its symmetry and searched for lower magnetic states in small cells. Those phases were picked from lists of known and predicted crystals by earlier calculations and learned potentials' estimates, so one may have been missed. Unmeasured cells that seem to be only the host with a little of the guest weren't counted.", "The potentials depend on a compound of which our lists have no measured structure. If it isn't really so stable, the defect would usually cost less.", "At a charge of +3 it has pushed one Sb so far that it may have taken that atom's site, and left that atom as the interstitial. The two may then cost less apart.", "Only the nearest neighbours are listed, so longer bonds may be left out."], "on HSE06": ["Our DFT code then relaxed the perfect cell and eleven of the defect's structures in HSE06, on the same lattice but without dispersion forces. The perfect cell's atoms moved by up to 0.03 Å, which gained 0.14 eV, and the defect's structures were given the same moves beforehand. The valence-band top and the gap of 1.84 eV are HSE06's by our DFT code for the crystal's own cell, whose atoms were relaxed likewise, but on a k-mesh and with its symmetry kept. That widened the gap by 0.01 eV.", "At each structure's end our DFT code searched for a lower electronic state, with the net spin free. The atoms were held in that search, so it can miss a state that is lower only once they have moved. For the states that count it found none more than 0.03 eV lower.", "This hybrid was run on no supplied structure.", "With r²SCAN+rVV10, VASP also relaxed the states that are stable or nearly so in a larger supercell, of 120 atoms whose images lie 16.0 Å apart, and corrected them likewise. That changed their energies by +0.59 eV at +5, +0.37 eV at +4, +0.02 eV at +3, −0.10 eV at +2, −0.13 eV at +1, −0.06 eV at 0, +0.01 eV at −1, +0.14 eV at −2, +0.21 eV at −3 and +0.26 eV at −4. In that cell they and the perfect crystal were last relaxed with four k-points in place of one, which by itself changed their energies by up to 0.03 eV, except that a state with a trapped or a widely spread carrier kept one, and takes that change from a state without it. HSE06 wasn't run in that cell, and its energies at those charges are given the same changes. A still larger cell might move a level by up to as much again, either way. Any other charge takes the change of the nearest one that was repeated without a trapped carrier, or of that one's earlier structure where the larger cell chose another. Where its own electron is spread and not trapped, that state takes the change of the one without it. But the hybrid's state takes +0.10 eV at +3 instead, which is r²SCAN+rVV10's change for another of its structures or spins.", "Its levels in HSE06 aren't settled, since not every run finished soundly.", "Counting from the valence-band top, the study from r²SCAN+rVV10's energies, in HSE06's gap of 1.83 eV on r²SCAN's structure, has (+5/+3) at 0.84 eV; (+3/+1) at 1.27 eV; (+1/−1) at 1.31 eV; (−1/−3) at 1.47 eV.", "These further numbers aren't settled. A state at a charge of −4 isn't counted, since in the hybrid even the atoms far from the defect moved a long way. If it is counted, then by HSE06's own states, at +5, +4, +3, +2, +1, 0, −1, −2, −3 and −4, (+5/+3) lies 0.76 eV below the conduction-band bottom, the metastable (+5/+4) lies 0.76 eV below the conduction-band bottom, (+3/+1) lies 0.72 eV below the conduction-band bottom, (+1/−1) lies 0.50 eV below the conduction-band bottom, (−1/−3) lies 0.29 eV below the conduction-band bottom and (−3/−4) lies 0.15 eV below the conduction-band bottom."], "on DD-RSH-CAM": ["Our DFT code then relaxed the perfect cell and eleven of the defect's structures in DD-RSH-CAM, on the same lattice but without dispersion forces. The perfect cell's atoms moved by up to 0.03 Å, which gained 0.10 eV, and the defect's structures were given the same moves beforehand. The valence-band top and the gap of 1.81 eV are DD-RSH-CAM's by our DFT code for the crystal's own cell, whose atoms were relaxed likewise, but on a k-mesh and with its symmetry kept. That widened the gap by 0.01 eV. DD-RSH-CAM's share of exact exchange falls from 100% at short range to 9% at long range, which is the inverse of the crystal's electronic permittivity, and is half way between at 0.4 Å.", "At each structure's end our DFT code searched for a lower electronic state, with the net spin free. The atoms were held in that search, so it can miss a state that is lower only once they have moved. For the states that count it found none more than 0.03 eV lower.", "This hybrid was run on no supplied structure.", "With r²SCAN+rVV10, VASP also relaxed the states that are stable or nearly so in a larger supercell, of 120 atoms whose images lie 16.0 Å apart, and corrected them likewise. That changed their energies by +0.59 eV at +5, +0.37 eV at +4, +0.02 eV at +3, −0.10 eV at +2, −0.13 eV at +1, −0.06 eV at 0, +0.01 eV at −1, +0.14 eV at −2, +0.21 eV at −3 and +0.26 eV at −4. In that cell they and the perfect crystal were last relaxed with four k-points in place of one, which by itself changed their energies by up to 0.03 eV, except that a state with a trapped or a widely spread carrier kept one, and takes that change from a state without it. DD-RSH-CAM wasn't run in that cell, and its energies at those charges are given the same changes. A still larger cell might move a level by up to as much again, either way. Any other charge takes the change of the nearest one that was repeated without a trapped carrier, or of that one's earlier structure where the larger cell chose another. Where its own electron is spread and not trapped, that state takes the change of the one without it. But the hybrid's state takes +0.10 eV at +3 instead, which is r²SCAN+rVV10's change for another of its structures or spins.", "Its levels in DD-RSH-CAM aren't settled, since not every run finished soundly.", "Counting from the valence-band top, the study from r²SCAN+rVV10's energies, in HSE06's gap of 1.8 eV, has (+5/+3) at 0.84 eV; (+3/+1) at 1.27 eV; (+1/−1) at 1.31 eV; (−1/−3) at 1.47 eV. That puts (+5/+3) 0.98 eV, (+3/+1) 0.56 eV, (+1/−1) 0.52 eV and (−1/−3) 0.35 eV below HSE06's conduction-band bottom.", "These further numbers aren't settled. A state at a charge of −4 isn't counted, since in the hybrid even the atoms far from the defect moved a long way. If it is counted, then by DD-RSH-CAM's own states, at +5, +4, +3, +2, +1, 0, −1, −2, −3 and −4, (+5/+4) lies 0.76 eV below the conduction-band bottom, (+4/+3) lies 0.73 eV below the conduction-band bottom, (+3/+1) lies 0.71 eV below the conduction-band bottom, (+1/−1) lies 0.48 eV below the conduction-band bottom, (−1/−3) lies 0.30 eV below the conduction-band bottom and (−3/−4) lies 0.05 eV below the conduction-band bottom."]}, "run_times": ["HSE06 single point, with a search for lower states, in our DFT code (60 atoms): 132 s on 8 vCPUs (AMD EPYC).", "HSE06 relaxation, with a search for lower states, in our DFT code (60 atoms): 11 s on one H100.", "HSE06 band edges of the host in our DFT code, 2 runs (20 atoms): 21 to 49 s each on 16 vCPUs (AMD EPYC, Intel Xeon).", "HSE06 relaxation of the host's own cell in our DFT code (20 atoms): 162 s on 8 vCPUs (Intel Xeon).", "HSE06 relaxation, with a search for lower states, in our DFT code, 11 runs (61 atoms): 246 to 2,589 s each on 8 vCPUs (AMD EPYC, Intel Xeon).", "DD-RSH-CAM single point, with a search for lower states, in our DFT code (60 atoms): 189 s on 8 vCPUs (AMD EPYC).", "DD-RSH-CAM relaxation, with a search for lower states, in our DFT code, 12 runs (60 to 61 atoms): 157 to 1,870 s each on 8 vCPUs (AMD EPYC, Intel Xeon).", "DD-RSH-CAM band edges of the host in our DFT code, 2 runs (20 atoms): 25 to 55 s each on 16 vCPUs (AMD EPYC, Intel Xeon).", "DD-RSH-CAM relaxation of the host's own cell in our DFT code (20 atoms): 129 s on 8 vCPUs (AMD EPYC).", "r²SCAN+rVV10 single point, with a search for lower states, in our DFT code, 6 runs (60 to 61 atoms): 50 to 120 s each on 8 vCPUs (AMD EPYC, AMD EPYC 9755, Intel Xeon).", "r²SCAN+rVV10 single point of a reference in our DFT code (1 atoms): 6 s on 8 vCPUs (Intel Xeon).", "G₀W₀ of the host in our DFT code (20 atoms): 67 s on 16 vCPUs (Intel Xeon).", "G₀W₀ of a doped supercell in our DFT code, 3 runs (61 atoms): 61 to 212 s each on 16 vCPUs (AMD EPYC, Intel Xeon)."]}